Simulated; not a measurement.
{"formula": "CaTi2O4", "space_group": "Cmcm", "property": "effective masses", "method": {"name": "r²SCAN+U without spin–orbit coupling or phonons, as the bare bands' conductivity masses, averaged over each edge's carriers at 300 K", "program": "The DFT code and BoltzTraP2 26.3.1"}, "notes": ["A carrier's mass is the harmonic mean over directions.", "The distance to the next band is the least at one k-point, among the states within 0.1 eV of the edge.", "The masses are averaged over magnetic domains.", "The moments are held in their order, which a real crystal may have lost at 300 K. Another order, even of nearly the same energy, can halve or double a heavy mass.", "These masses can depend strongly on the U, and with the same U two codes differed by a quarter in one of our tests. Real carriers in such a crystal may hop as small polarons, which are left out.", "The remaining notes are on the crystal's structure and ground state.", "r²SCAN+U can choose the wrong magnetic order, or give one to a crystal that really has none.", "A U can give moments to a compound with one d electron that really has none, as it does the metal SrVO₃, and VO₂, whose ions really pair."], "caution": "Some of these results are doubtful; see the notes after them.", "values": {"electron_mass_mₑ": 2.3, "electron_masses_by_direction_mₑ": {"along c": 1.5, "along a": 2.3, "along b": 4.1}, "electron_density_of_states_mass_mₑ": 3.5, "effective_density_of_conduction_states_at_300_K_per_cm3": 1.7e+20, "distance_to_the_next_conduction_band_of_its_spin_eV": 0.04, "hole_mass_mₑ": 7.2, "hole_masses_by_direction_mₑ": {"along a": 4.3, "along c": 10, "along b": 12}, "hole_density_of_states_mass_mₑ": 10, "effective_density_of_valence_states_at_300_K_per_cm3": 8.2e+20, "distance_to_the_next_valence_band_of_its_spin_eV": 0.0}, "structure": {"cell": {"a": 3.094, "b": 10.024, "c": 9.987}, "sites": [["Ca", "4c", 0, 0.1142, 0.25], ["Ti", "8f", 0, 0.368, 0.0678], ["O", "4a", 0, 0, 0], ["O", "4c", 0, 0.4408, 0.25], ["O", "8f", 0, 0.2722, 0.6072]], "relaxed_in": "r²SCAN+U (U = 1.4 eV on Ti)", "starting_structure": "a measured one from the Crystallography Open Database"}, "ground_state": {"method": "r²SCAN+U", "program": "dft", "energy_above_hull_meV_per_atom": 0, "magnetic_order": "antiferromagnetic"}, "notes_on_the_results": {"notes": ["The magnetic cell is twice as large as the crystal's primitive cell. That folds the bands, so the next band can be the same one, brought from another wavevector.", "The remaining notes are on the crystal's structure and ground state.", "Only estimates put some other structures of this formula higher, so one may still be lower. They rest on stored DFT results in the DFT code's r²SCAN+U+rVV10, shifted by a fit to the scale of the DFT code's r²SCAN+U. Only the shift depends on structures that a learned potential relaxed.", "The lowest calculated mixture of competing phases rests on the fitted energy of Ti, with which that metal's compounds are usually off by 0.1 eV for each of its atoms, and seldom by over 0.3. Alloys and other metal-rich compounds of Ti are left out in r²SCAN+U, and one of them might lower the mixture."], "on_the_method": {"known_error": "We have no test on magnets or on bands as narrow as its holes', whose masses depend strongly on the functional and the U, and whose real carriers often hop as small polarons."}}, "run_times": {"this_property": ["r²SCAN+U single point with band energies, 6 runs (28 atoms, 120 k-points, spin-polarised): from 22 s (bands at 1 k-point) to 9.7 min (bands at 320 k-points) on 16 vCPUs (AMD EPYC), summing to 26 min.", "BoltzTraP2, band interpolation and Boltzmann transport (28 atoms, 16 bands, 572 irreducible k-points): 11 s on 4 vCPUs (AMD EPYC).", "Together these used 6.9 vCPU-hours."]}}